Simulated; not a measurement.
{"film": "amorphous Ga–Zn oxide (Ga:Zn = 1:1)", "defect": "one added H", "series": "Added H atoms in amorphous Ga–Zn oxide (Ga:Zn = 1:1), from site to site", "method": "Plane-wave PAW DFT in our DFT code, at the one k-point (¼, ¼, ¼) and at the film's own fixed lattice. r²SCAN found the structures, with the middle of a smooth cutoff at 330 eV in the searches and then at 540 eV. HSE06, DD-PBE0 and HISS are single points at those structures, at 510 eV. DD-PBE0 has 1/ε∞ = 0.306 of exact exchange, by the film's calculated ε∞, and HISS is a double range-separated hybrid. An even number of electrons was relaxed without spin, and then tested for a lower magnetic state in r²SCAN, but in the hybrids only at saddles with a narrow gap. \"HSE06, relaxed\" is no single point, but has each structure converged again in HSE06. At each charge DFT relaxed starting structures about the site, and for a full shell that stayed there a learned potential proposed more. The lowest form at the site was taken, which needn't be the lowest in the cell. Where hops were searched, it then settled, step by step, into any lower minimum that it reaches with its electrons kept, either over less than 0.2 eV or, if that minimum is no hop away, by a way no higher than its lowest hop. Values are for the settled form unless they say otherwise. H was searched throughout one sphere, of radius 3.5 Å about an O, so its forms lie at different places. At +1 it's a hydroxyl. At −1 it was searched as H⁻ on metal, and separately as a hydroxyl beside two electrons that metals trap within 4.2 Å of the H, and a level takes the lower of those in each method unless it says otherwise. That second search mostly began by drawing two metals together as the O between them made way. It had no learned potential, hops or settling, so how fast its form arises is unknown, and charge 0 wasn't started from it. A formation energy has the Fermi level at the conduction edge, counts O from ½O₂ and H from ½H₂ at rest, and has Kumagai and Oba's correction for a charge's images. A level (q/q′) is the Fermi level at which those charges tie. Levels are counted from the same method's conduction edge in the perfect cell, with its atoms at rest, so a negative one is in the gap and a positive one in the band. That edge is at Γ, from a 2×2×2 mesh. Electrons that spread over more than a quarter of the atoms are the band's, and give no value. Atoms' shares and charges, lengths and harmonic wavenumbers are r²SCAN's. A free energy adds the ideal gas and three modes for each atom that comes or goes, and no other change in the film's vibrations or edges. To see whether the glass itself had relaxed, each full shell's form was undone, with any missing O put back in the best of up to 25 holes. A form one hop away wasn't, and may include such a gain. It's the end of one of the lowest few hops, and others may end lower. In, Ga and Zn count as bonded to O within 2.65, 2.35 and 2.5 Å, and to H within 2.45, 2.2 and 2.25. A bond to O is broken or made if it passes that by 0.15 Å on both sides. Coordinates are in Å from the O, the vacant site, the H or the middle of two H.", "film's_making": "The film is modelled by 8 cubic, periodic and stoichiometric cells of 162 atoms, with no surface and no hydrogen of their own. A learned potential cooled each from a melt, at 10 K/ps from 1,900 to 700 K, at no pressure. r²SCAN relaxed the cells to zero pressure, though a cube keeps a shear stress of about 1 GPa, and aged them: it put a vacancy (neutral, and +2) or a proton at each O, or a hydride beside each metal atom, relaxed, undid that and relaxed again, and kept any form that was over 0.04 eV lower with no O–O or metal–metal bond. A wider search can still find lower ones. A sputtered or ALD film isn't made so, and its structure may differ.", "known_errors": "At 34 sites r²SCAN's search was repeated with twice the effort and another seed. Of their 60 forms, 49 kept their energy within 0.05 eV. Seven came out lower, by up to 0.4 eV (about 30% of r²SCAN's gap), and four higher, by up to 0.75. Forms in five compositions were relaxed again in cells eight times as large, in r²SCAN at the lower cutoff and with no new search. Some bare vacancies then gave their electrons to the band, and fell by 0.4 to 1.5 eV (30% of r²SCAN's gap or more), so the small cell can hold forms that a film wouldn't. They were all three neutral ones whose filled level lay within 0.3 eV of the conduction edge, three of 13 from there to 0.7, and seven of nine at +1 within 0.6, but none of 13 deeper forms. With electrons kept at the defect, 39 levels moved by 0.05 eV (root mean square; 4% of that gap), and 81 formation energies by 0.06, but 20 others, in which more than five atoms move over 0.5 Å, by 0.18 (15%). At the same structures, 16 r²SCAN levels differed in VASP by 0.04 eV, and 40 formation energies by 0.07 (root mean squares; 3 and 5% of the gap). From each method's conduction edge, 29 levels lay on average 0.57 eV higher in r²SCAN than in the RPA with G₀W₀'s edge, and 0.40 higher in HSE06 (19 and 14% of G₀W₀'s gap). DD-PBE0's and HISS's differed from the RPA's by 2 and 5% of it (root mean squares), though their gaps are 17% wider. Those tests were made before the hydroxyl was searched at −1. With about twice the starts its energy stayed within 0.05 eV at 17 of 24 sites, fell at six, by up to 0.3 eV (about 25% of r²SCAN's gap), and rose at one, by 0.4. A site then also starts from the whole cell's other minima, which lowered about one in eight, by a median of 0.3 eV and up to 1.2. Others may be missed by as much. In cells eight times as large, 20 forms with two electrons trapped beside one H were relaxed again too. Five of the nine whose filled level lay over r²SCAN's conduction edge or within 0.3 eV of it gave them to the band, but none of 11 deeper ones. With their electrons kept, their levels moved by 0.05 eV (root mean square; 3% of r²SCAN's gap). With the hydroxyl, 13 r²SCAN levels differed in VASP by 0.02 eV (2% of the gap), and 11 lay on average 0.57 eV over the RPA's, HSE06's 0.36 over, DD-PBE0's 0.04 under and HISS's 0.06 over (19, 12, 1 and 2% of G₀W₀'s gap). The correction for images puts its whole charge at the H, which by a model of two point charges lowers its level by about 0.02 eV.", "lab_check": "We found no measured thermodynamic level or formation energy of this defect in an amorphous film, so those and their trends with composition are unchecked. r²SCAN and HSE06 make H a shallow donor in crystalline ZnO, In₂O₃ and β-Ga₂O₃, as H or muonium is observed to be, while DD-PBE0 and HISS put its (+1/−1) level 0.3 eV under β-Ga₂O₃'s conduction edge. In dense amorphous InGaZnO₄ each method makes the lowest H⁺ stabler than the lowest H⁻ up to the conduction edge, in all eight cells, and in HSE06 no neutral atom was stable at any of 58 sites, as measured carriers and muons imply. A hydroxyl beside two trapped electrons, which was searched after that check, is stabler than the cell's lowest H⁺ at the edge in one of them in DD-PBE0 and HISS, and in none in r²SCAN or HSE06. With no bar set, H⁻'s filled level there (at the 50 or so sites where it stood out from the valence band) was on average 27% shallower in HSE06 than a measured state that grows with H but may be OH's, and 3 to 6% deeper in HISS and DD-PBE0. Five of hydrogen's harmonic wavenumbers in crystalline ZnO and In₂O₃ were 5.3% from measured ones in r²SCAN (root mean square, with the stretches' anharmonicity taken out), which just misses our bar of 5%. HSE06's gap of amorphous InGaZnO₄ is 21% under measured ones, and DD-PBE0's and HISS's are 8 to 9% over.", "cell": {"atoms": "Ga36 Zn36 O90", "side_Å": 12.61, "film's_density_g/cm³": 5.17}, "site": "cell 1, site 151, an O that was chosen at random, apart from its cell's others", "cell's_gap_eV": {"r²SCAN": 1.7, "HSE06": 2.92, "DD-PBE0": 4.19, "HISS": 3.87, "HSE06, relaxed": 2.95}, "calculated_static_permittivity_in_the_correction": 10.8, "charges": [{"charge": "+1", "starting_structures": "54, of which 5 went to another place or bonding", "hydrogen_is": "a hydroxyl", "hydrogen": [{"nearest_O_Å": 0.97, "next_O_Å": 2.48, "between_those_O_Å": 2.98, "nearest_O's_metals": "Zn at 1.95 Å (4 O), Zn at 1.95 Å (4 O), Zn at 2.35 Å (4 O)", "Bader_charge_e": 0.59}], "from_the_chosen_site_Å": 4.07, "film's_change": {"furthest_move": "Zn by 0.38 Å"}, "atoms_within_3.5_Å_xyz": "H 0.00 0.00 0.00; O -0.19 -0.72 0.62; Zn 2.14 -0.50 0.81; Zn -1.36 -2.01 -0.26; O 1.90 1.40 0.78; Zn -0.76 -0.05 2.37; O 2.05 -1.02 -1.01; O -0.89 2.51 -0.49; Zn -2.29 1.29 -0.97; O -2.70 -0.63 -1.15; O -1.86 1.59 2.09; Zn 1.36 -2.78 -0.98; O -0.10 1.68 -2.97; Ga -1.15 3.05 1.22; O -0.47 -3.11 -1.51", "H's_wavenumbers_cm⁻¹": [3681, 901, 699], "formation_energy_eV": {"r²SCAN": -0.52, "HSE06": -0.27, "DD-PBE0": 0.24, "HISS": 0.1, "HSE06, relaxed": -0.26}, "of_which_the_images'_correction_in_r²SCAN_eV": 0.15, "to_add_for_a_free_energy_eV": {"for its H, against 0.05 bar of H₂": {"100 °C": 0.44}}}, {"charge": "0", "searched_without": "any start from the hydroxyl beside trapped electrons, which with one electron may be a form too, and the lowest", "starting_structures": "2, of which 2 gave electrons to the conduction band", "no_form": "r²SCAN found none here, and the hybrids weren't tried."}, {"charge": "−1", "searched_as": "H⁻ on metal", "starting_structures": "45, of which 9 went to another place or bonding and 2 gave electrons to the conduction band", "hydrogen_is": "H on metal", "hydrogen": [{"nearest_O_Å": 2.542, "its_metals": "Zn at 1.65 Å (3 O), Zn at 1.89 Å (4 O)", "Bader_charge_e": -0.45}], "from_the_chosen_site_Å": 2.38, "film's_change": {"furthest_move": "Zn by 1.06 Å", "move_over_0.5_Å": "1 Zn and 2 O", "bonds_broken": "1 Zn–O"}, "atoms_within_3.5_Å_xyz": "H 0.00 0.00 0.00; Zn 0.03 -1.17 1.17; Zn 0.62 1.70 0.54; Ga 1.42 -0.75 -1.79; O 1.73 1.03 -1.56; O -2.58 0.71 -0.23; O -0.23 1.41 2.30; O -0.15 -1.56 -2.27; O 1.72 -0.67 2.05; O 2.55 -1.38 -0.49; O -1.73 -1.75 1.86; O 0.08 3.14 -0.67; Ga -2.33 0.92 -2.07; Zn -3.05 -0.98 0.56; Ga 0.58 2.35 -2.22; Zn 3.18 -0.02 0.89; O 0.50 -3.16 0.97; O -0.78 1.40 -2.98; O 2.59 2.02 1.06", "H's_wavenumbers_cm⁻¹": [1452, 839, 738], "highest_filled_Kohn–Sham_level_with_over_8%_on_H,_where_near_or_over_the_valence_edge_eV": {"HSE06": -2.57, "DD-PBE0": -3.81, "HISS": -3.44, "HSE06, relaxed": -2.59}, "formation_energy_eV": {"r²SCAN": 0.74, "HSE06": 0.55, "DD-PBE0": 0.03, "HISS": 0.18, "HSE06, relaxed": 0.54}, "of_which_the_images'_correction_in_r²SCAN_eV": 0.12, "to_add_for_a_free_energy_eV": {"for its H, against 0.05 bar of H₂": {"100 °C": 0.3}}}, {"charge": "−1", "searched_as": "a hydroxyl beside two trapped electrons", "starting_structures": "83, of which 11 gave electrons to the conduction band, 14 went to another place or bonding and 4 trapped their charge elsewhere in the film", "hydrogen_is": "a hydroxyl", "hydrogen": [{"nearest_O_Å": 0.988, "next_O_Å": 1.76, "between_those_O_Å": 2.74, "nearest_O's_metals": "Ga at 1.93 Å (5 O), Zn at 2.05 Å (5 O)", "Bader_charge_e": 0.61}], "trapped_electrons": {"of_the_highest_filled_level": "Ga with 3 O has 16% (and gains 0.61 e), Ga with 3 O has 15% (and gains 0.57 e)", "closest_of_those_metals": "Ga–Ga at 2.41 Å, against 3.17 in the perfect film"}, "from_the_chosen_site_Å": 2.85, "film's_change": {"furthest_move": "O by 1.51 Å", "move_over_0.5_Å": "1 O, 2 Ga and 1 Zn", "bonds_broken": "2 Ga–O", "bonds_made": "1 Ga–O and 1 Zn–O"}, "atoms_within_3.5_Å_xyz": "H 0.00 0.00 0.00; O 0.13 -0.94 0.28; O -0.38 1.71 -0.21; Ga 0.92 -1.83 -1.24; Ga -2.01 1.37 0.65; Zn -1.70 -1.86 0.26; O -2.54 -0.06 -0.33; Ga 2.28 -0.67 1.24; O 1.97 1.21 1.47; O 2.53 -0.97 -0.60; Ga 1.02 2.60 0.59; O -1.08 -2.48 -1.65; O 0.82 -1.16 -2.96; Zn -0.85 2.64 -1.94; O -2.09 1.15 2.50; O -1.15 0.68 -3.22", "H's_wavenumbers_cm⁻¹": [3263, 1124, 950], "trapped_electrons'_Kohn–Sham_level_eV": {"r²SCAN": -1.25, "HSE06": -2.1, "DD-PBE0": -3.26, "HISS": -2.81, "HSE06, relaxed": -2.1}, "formation_energy_eV": {"r²SCAN": 0.14, "HSE06": -0.03, "DD-PBE0": -0.48, "HISS": -0.15, "HSE06, relaxed": -0.06}, "of_which_the_images'_correction_in_r²SCAN_eV": 0.11, "to_add_for_a_free_energy_eV": {"for its H, against 0.05 bar of H₂": {"100 °C": 0.45}}, "relaxed_at_+1,_in_r²SCAN_at_the_lower_cutoff": {"over_the_form_given_at_+1_eV": 1.13, "film's_furthest_atom_from_its_first_place_Å": 1.16}}], "level_(+1/−1)_from_the_conduction_edge_eV": {"r²SCAN": 0.33, "HSE06": 0.12, "DD-PBE0": -0.36, "HISS": -0.12, "HSE06, relaxed": 0.1}, "that_level_with_each_form_at_−1_eV": {"searched as H⁻ on metal": {"r²SCAN": 0.63, "HSE06": 0.41, "DD-PBE0": -0.1, "HISS": 0.04, "HSE06, relaxed": 0.4}, "searched as a hydroxyl beside two trapped electrons": {"r²SCAN": 0.33, "HSE06": 0.12, "DD-PBE0": -0.36, "HISS": -0.12, "HSE06, relaxed": 0.1}}, "stable_charge_at_the_conduction_edge,_before_any_hop": {"r²SCAN": "+1", "HSE06": "+1", "DD-PBE0": "−1", "HISS": "−1", "HSE06, relaxed": "+1"}, "those_methods_agree_on_it": false, "notes": ["At charge +1, it settled outside the places or the bonding that were searched, and the values are for where it went.", "In the second form at −1, the film doesn't go back once the defect is undone, but in r²SCAN stays 0.68 eV over where it began."], "note_on_the_runs": "A run of rough relaxations has up to four, with the time of all and the steps of the longest.", "run_times": ["rough r²SCAN relaxations of a search, in our DFT code, 55 runs (162 to 163 atoms): 52 to 2,020 s each on 4 vCPUs (AMD EPYC, Intel Xeon).", "relaxations with a learned potential, and not DFT, 2 runs (163 atoms): 6 s each on one shared H100.", "r²SCAN relaxation and single point, in our DFT code, 5 runs (162 to 163 atoms): 153 to 627 s each on 8 vCPUs (AMD EPYC, Intel Xeon).", "single points in HSE06, DD-PBE0, HISS, with the search for lower states, in our DFT code, 4 runs (162 to 163 atoms): 38 to 61 s each on one H100.", "HSE06 relaxation and single point, in our DFT code, 4 runs (162 to 163 atoms): 21 to 27 s each on one H100.", "r²SCAN force constants by finite differences, in our DFT code, 3 runs (163 atoms): 141 to 737 s each on 8 vCPUs (AMD EPYC, Intel Xeon).", "the molecule H₂ in each method, in our DFT code (2 atoms): 50 s on one H200.", "single points in r²SCAN, HSE06, DD-PBE0, HISS, with the search for lower states, in our DFT code (162 atoms): 133 s on one H100.", "single points in HSE06, with the search for lower states, in our DFT code (162 atoms): 36 s on one H100."]}